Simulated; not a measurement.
{"formula": "Y2Hf2O5Se2", "space_group": "I4/mmm", "property": "point defect", "of": {"defect": "N on O's site", "site": ["O", "8g", 0, 0.5, 0.1031]}, "method": {"name": "HSE06 supercell at one k-point, with the atoms held where r²SCAN left them after a search in PBEsol, and corrected for its size", "program": "VASP 6.6.1, with our DFT code for the band gap and the permittivities, and pydefect 0.10.1 for the correction", "known_error": "Only two deep acceptors' levels were checked, which were 0.06 and 0.13 eV deeper than measured; it binds localised holes less deeply than our study in r²SCAN, by up to 2 eV in the widest gaps."}, "notes": ["Only the nearest neighbours are listed, so longer bonds may be left out.", "The remaining notes are on the crystal's structure and ground state.", "The gap in r²SCAN is typically 20 to 30% too narrow, by our tests.", "With spin–orbit coupling a gap in r²SCAN is usually too narrow, so it needn't be nearer the real one than the gap without."], "caution": "Some of these results are doubtful; see the notes after them.", "structure": {"cell": {"a": 3.944, "c": 24.362}, "sites": [["Y", "4e", 0, 0, 0.3343], ["Hf", "4e", 0, 0, 0.0796], ["O", "2a", 0, 0, 0], ["O", "8g", 0, 0.5, 0.1031], ["Se", "4e", 0, 0, 0.2065]], "relaxed_in": "r²SCAN", "starting_structure": "a calculated one, made by putting other elements into a structure from the Materials Project or the Crystallography Open Database and relaxing it with the learned potential PET-OMat"}, "values": {"host_band_gap_eV": 3.1, "stable_charges": [0, -1], "further_charges_may_be_stable": true, "transition_levels": [{"charges": "0/-1", "above_valence_band_eV": 0.04, "below_conduction_band_eV": 3.06, "kind": "shallow acceptor"}]}, "ground_state": {"method": "r²SCAN", "program": "our DFT code", "energy_above_hull_meV_per_atom": 35, "magnetic_order": "none"}, "notes_on_the_results": {"notes": ["Charges from +1 to −1 were calculated, in a supercell of 99 atoms whose images lie 11.8 Å apart. There, at one mean-value k-point, away from Γ, VASP relaxed ten defect structures with PBEsol, and then, with r²SCAN, the best at each charge that the defect held. A relaxation stops, often at its first step in the second functional, once it is predicted to gain under 4 meV more in the first or 8 meV in the second, and that gain is counted. One that runs out of steps may have up to 50 meV left. The size correction (after Kumagai and Oba) uses a static permittivity of 13.2 to 16.7 by axis. Of two sites it is on the one that is lowest at a charge of −1, by 0.50 eV in PBEsol. Its other charges were started only there, and on another site its levels may differ.", "VASP then ran HSE06 on two of the defect's structures and on the perfect cell, with the atoms held. Those are the states that were stable in r²SCAN or might become so, and the hybrid hasn't tested any other charge. The valence-band top is the perfect cell's highest level, moved by r²SCAN's step from its k-point to the true top, and the gap of 3.1 eV is HSE06's by our DFT code. These values leave out spin–orbit coupling, which narrows the ground state's gap by 0.14 eV.", "As the Fermi level rises through the gap, the defect's charge goes from 0 to −1. (0/−1) is shallow: no deeper state of its hole was found, and a hydrogen-like model with a calculated band mass of 0.76 free-electron masses binds it by roughly 0.044 eV. No positive state was found to be stable in the gap (but no starting structure put a second hole into the first one's distortion).", "Counting from the valence-band top, the study from r²SCAN's energies, in the same gap, has (0/−1) at 0.25 eV. That study's energy at a charge of 0 isn't plain r²SCAN's, whose self-interaction tends to spread a carrier. The trapped hole's energy is taken from its orbital, as calculated in the same structure without that carrier.", "At a charge of −1, it has 2 Hf at 2.03 Å and 2 Y at 2.38 Å, where O had 2 Hf at 2.05 Å and 2 Y at 2.49 Å.", "A shallow level's depth isn't the hybrid's own, since the model takes its mass and permittivity from the study in r²SCAN. HSE06 often makes so wide a gap too narrow, by a few tenths of an eV or, in the widest, by over 2 eV, so levels may lie further from one edge or both than is given, and one just inside the true gap may be missed."]}, "run_times": {"this_property": ["Our DFT code, HSE06 single point (11 atoms, 49 k-points): 27 s on 16 vCPUs (AMD EPYC).", "Our DFT code, r²SCAN single point with band energies (11 atoms, 144 k-points, bands at 4 k-points): 10 s on 4 vCPUs (AMD EPYC).", "Our DFT code, r²SCAN DFPT Γ-point phonons, permittivity and Born charges with their ground state (11 atoms, 100 k-points, further k-points of its own for the field's response): 35 s on 16 vCPUs (AMD EPYC).", "pydefect, finite-size charge corrections, 15 runs: 2 to 4 s each on 4 vCPUs (AMD EPYC), summing to 41 s.", "Its runs, timed or not, include those on the perfect crystal, and the semilocal search for the defect's structures."]}}